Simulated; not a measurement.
{"formula": "Sb5O7I", "space_group": "P2_1/c", "property": "relaxed structure and ground state", "method": {"name": "PBEsol", "program": "dft", "in_general": "The crystal is relaxed with density functional theory in a plane-wave PAW code, using PBEsol, a GGA functional, with spin. DFT starts from a learned potential's guess (PET-MAD or PET-OMat) where that lies near the starting structure, and from the starting structure too where the guess goes far. A few collinear magnetic orders are tried wherever a moment survives, and the relaxation keeps the starting symmetry unless such an order lowers it. All this is at 0 K, for perfectly ordered crystals, without zero-point energy, spin–orbit coupling, a Hubbard U or long-range dispersion forces.", "caveats": ["Spin–orbit coupling, which is left out, may narrow this gap. In our tests on 207 iodides, pooled over methods from PBE and r²SCAN to hybrids and G₀W₀, it took 0.2 eV off the gap in the median, and up to 0.5."]}, "values": {"volume_Å3_per_atom": 18.65, "density_g_per_cm3": 5.81, "formation_energy_eV_per_atom": -1.23, "band_gap_eV": 2.42, "least_direct_gap_eV": 2.47, "magnetic_order": "none"}, "structure": {"cell": {"a": 6.727, "b": 12.603, "c": 13.386, "beta": 121.3}, "sites": [["Sb", "4e", 0.0549, 0.2347, 0.1134], ["Sb", "4e", 0.349, 0.239, 0.4483], ["Sb", "4e", 0.3128, 0.5516, 0.0691], ["Sb", "4e", 0.3086, 0.5404, 0.5517], ["Sb", "4e", 0.3232, 0.7488, 0.2383], ["O", "4e", -0.0145, 0.6012, 0.4758], ["O", "4e", 0.0853, 0.6752, 0.0306], ["O", "4e", 0.3567, 0.2477, 0.6034], ["O", "4e", 0.3603, 0.6752, 0.4802], ["O", "4e", 0.4173, 0.6154, 0.7008], ["O", "4e", 0.4619, 0.6106, -0.0151], ["O", "4e", 0.4812, 0.1536, 0.2989], ["I", "4e", 0.0532, -0.0004, 0.7349]], "relaxed_in": "PBEsol", "starting_structure": "a measured one from the Crystallography Open Database", "before_relaxation": {"space_group": "P2_1/c", "cell": {"a": 6.772, "b": 12.726, "c": 13.392, "beta": 120.1}, "sites": [["Sb", "4e", 0.0404, 0.2379, 0.0939], ["Sb", "4e", 0.3243, 0.2419, 0.4316], ["Sb", "4e", 0.3278, 0.5523, 0.0819], ["Sb", "4e", 0.3326, 0.5504, 0.5758], ["Sb", "4e", 0.3494, 0.7447, 0.2619], ["O", "4e", 0.0258, 0.6164, 0.5074], ["O", "4e", 0.0916, 0.6661, 0.0389], ["O", "4e", 0.3351, 0.2486, 0.5853], ["O", "4e", 0.4076, 0.6659, 0.4989], ["O", "4e", 0.4617, 0.6346, 0.7175], ["O", "4e", 0.4736, 0.62, 0.0048], ["O", "4e", 0.4847, 0.141, 0.2787], ["I", "4e", 0.0305, 0.0048, 0.746]]}}, "measured": ["Measured at an unlisted temperature: a = 6.772 Å, b = 12.726 Å, c = 13.392 Å and β = 120.10° (Krämer, Acta Crystallographica B 31, 234, 1975; COD 2106366). The relaxed volume is 2.9% smaller. In the measured cell, the relaxed fractional coordinates put the farthest atom 0.42 Å from its measured place. One Sb atom's 3 nearest O in the measured crystal lie at a mean of 1.99 Å, and in the relaxed one the same atoms lie at a mean of 2.04 Å. Either the calculation or the measurement may be at fault, since published coordinates are often much less sure than the cell."], "notes_on_the_results": {"notes": ["Relaxed Sb₅O₇I: space group P2_1/c, 52 atoms in the primitive cell, 18.65 Å³ per atom, 5.81 g/cm³", "Neighbours: Sb1 has 5 O (3 at 2.00 to 2.11, 1 at 2.51 and 1 at 2.83 Å). Sb2 has 4 O (3 at 1.96 to 2.05 and 1 at 2.79 Å) [SbO₃ trigonal pyramid; 1 more O at 3.18 Å]. Sb3 has 4 O (3 at 2.00 to 2.05 and 1 at 2.85 Å), 2 Sb at 3.34 and 3.37 Å and 2 I at 3.52 and 3.55 Å [1 more O at 3.38 Å]. Sb4 has 4 O (3 at 1.97 to 2.07 and 1 at 2.55 Å) [SbO₃ trigonal pyramid]. Sb5 has 4 O (3 at 1.98 to 2.09 and 1 at 2.55 Å), 4 Sb at 3.34 to 3.61 Å and 1 I at 3.61 Å [4 more O at 3.25 to 3.72 Å]. O1, O2 and O4 have 3 Sb (2 at 1.99 to 2.07 and 1 at 2.51 to 2.55 Å, the nearest two 113 to 126° apart). O3 has 3 Sb (1 at 2.05, 1 at 2.09 and 1 at 2.11 Å). O5 has 2 Sb at 1.97 and 1.98 Å (132° apart). O6 has 3 Sb (1 at 1.96, 1 at 2.00 and 1 at 2.85 Å, the nearest two 116° apart). O7 has 4 Sb (2 at 2.02 to 2.04 and 2 at 2.79 to 2.83 Å, the nearest two 111° apart). I has 4 O at 3.47 to 3.60 Å and 6 Sb at 3.52 to 3.76 Å.", "The strongest bonds, judged by their lengths, began as layers and now form a three-dimensional network. A bond that joins them, Sb–O, has shortened from 2.99 to 2.55 Å.", "DFT ends in this structure from a learned potential's guess, which lay near the starting structure.", "Formation energy: −1.230 eV per atom, from rhombohedral Sb (space group R-3m), O₂ molecules and solid I₂ (space group Cmce).", "Magnetism: no moments survive from a start with parallel spins.", "Band gap (PBEsol): 2.42 eV, indirect, from a point near k = (0.08, 0, 0.34) to Γ. At their nearest, the two edges' k-points lie 0.24 Å⁻¹ apart. The least direct gap is 2.47 eV, at Γ. Spin–orbit coupling, which is left out, may narrow this gap. In our tests on 207 iodides, pooled over methods from PBE and r²SCAN to hybrids and G₀W₀, it took 0.2 eV off the gap in the median, and up to 0.5. Here k is in the reciprocal axes of the conventional cell."]}, "run_times": {"this_calculation": ["The learned potential PET-MAD, first guess at the structure, which DFT may not use (52 atoms): 21 s on 4 vCPUs (AMD EPYC).", "PBEsol single point (52 atoms, 12 k-points, spin-polarised): 24 s on 16 vCPUs (AMD EPYC).", "PBEsol relaxation, 2 runs (52 atoms): 38 s (54 k-points, 2 steps) and 44 s (12 k-points, 11 steps) on 16 vCPUs (AMD EPYC).", "PBEsol single point with band energies, 3 runs (52 atoms, 12 k-points): from 19 s (bands at 11 k-points) to 37 s (bands at 53 k-points) on 16 vCPUs, summing to 75 s.", "Together these used 50 vCPU-minutes."]}}